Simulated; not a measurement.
{"formula": "Na2PbO2", "space_group": "Pbcn", "property": "phonon spectrum", "method": {"name": "harmonic phonons by finite displacements in r²SCAN", "program": "The DFT code for the forces and phonopy 4.13 for the interpolation, with our own scripts for the force constants and sums", "known_error": "In our tests of r²SCAN on insulators without moments, the highest optical frequency at Γ, without any longitudinal shift, was typically 1.3% from the measured one (91 crystals) and the entropy at 298 K 1.2% (62), with nine in ten within about 6 and 4%, but one soft polar mode was 30% too low."}, "notes": ["The force constants are from frozen waves at 8 distinct wavevectors, on a superlattice that is at least 11 Å across.", "The LO–TO splitting is from Born charges and ε∞ found by perturbation theory with r²SCAN.", "The sums over the modes are given whether or not the crystal survives to each temperature, and leave out anharmonicity and thermal expansion.", "An instability between the calculated wavevectors could be missed, as could a weak one to a uniform strain.", "The Debye temperature is that of a Debye spectrum with the same mean frequency, and can lie far from the usual one, which rests on the sound waves.", "The dispersion's lines are in the reciprocal axes of the conventional cell, and run from Γ up to the wave that doubles the primitive cell. A point with * is interpolated, which is least sure for the lowest branches, and can make a real mode imaginary. At ζ = 0 the longitudinal modes have their shift for that direction. Only the lowest and the highest modes are listed, and … stands for the rest.", "Wavevectors q are in the reciprocal axes of the conventional cell.", "The vibrations are calculated without spin–orbit coupling, which can shift them with such heavy atoms.", "The remaining notes are on the crystal's structure and ground state.", "The gap in r²SCAN is typically 20 to 30% too narrow, by our tests."], "caution": "Some of these results are doubtful; see the notes after them.", "values": {"has_imaginary_modes": null, "highest_frequency_cm-1": 536, "optical_frequencies_at_gamma_cm-1": [14, 17, 37, 40, 40, 41, 42, 66, 66, 67, 68, 68, 71, 72, 74, 74, 83, 85, 86, 87, 87, 89, 90, 93, 94, 102, 111, 112, 113, 114, 115, 124, 125, 133, 139, 141, 142, 147, 148, 157, 160, 173, 173, 174, 175, 184, 186, 188, 188, 189, 192, 201, 202, 213, 215, 215, 216, 216, 217, 218, 219, 232, 233, 239, 239, 252, 253, 258, 258, 307, 308, 308, 310, 310, 311, 317, 318, 320, 320, 330, 331, 332, 332, 335, 337, 339, 339, 339, 352, 363, 365, 367, 368, 368, 372, 374, 375, 377, 378, 380, 395, 397, 404, 411, 414, 415, 416, 423, 424, 483, 492, 492, 493, 493, 521, 533, 536], "frequencies_at_zone_boundary_cm-1": {"q = (1/2, 0, 0)": [10, 10, 11, 11, 27, 27, 39, 39, 41, 41, 66, 66, 69, 69, 71, 71, 72, 72, 78, 78, 86, 86, 87, 87, 90, 90, 93, 93, 112, 112, 114, 114, 120, 120, 124, 124, 138, 138, 141, 141, 148, 148, 159, 159, 173, 173, 175, 175, 185, 185, 188, 188, 190, 190, 201, 201, 213, 213, 216, 216, 216, 216, 218, 218, 232, 232, 239, 239, 252, 252, 259, 259, 308, 308, 309, 309, 311, 311, 317, 317, 320, 320, 332, 332, 332, 332, 337, 337, 339, 339, 354, 354, 364, 364, 368, 368, 370, 370, 376, 376, 379, 379, 396, 396, 406, 406, 412, 412, 416, 416, 423, 423, 492, 492, 493, 493, 522, 522, 534, 534], "q = (0, 1/2, 0)": [36, 36, 42, 42, 47, 47, 48, 48, 61, 61, 68, 68, 70, 70, 75, 75, 75, 75, 81, 81, 83, 83, 88, 88, 90, 90, 92, 92, 99, 99, 100, 100, 110, 110, 110, 110, 150, 150, 158, 158, 164, 164, 166, 166, 170, 170, 181, 181, 182, 182, 193, 193, 200, 200, 202, 202, 209, 209, 218, 218, 223, 223, 225, 225, 229, 229, 238, 238, 249, 249, 261, 261, 293, 293, 304, 304, 304, 304, 314, 314, 318, 318, 329, 329, 329, 329, 335, 335, 340, 340, 343, 343, 361, 361, 362, 362, 375, 375, 387, 387, 390, 390, 394, 394, 395, 395, 424, 424, 434, 434, 453, 453, 484, 484, 507, 507, 507, 507, 536, 536], "q = (1/2, 1/2, 0)": [36, 36, 42, 42, 45, 45, 48, 48, 61, 61, 67, 67, 71, 71, 75, 75, 77, 77, 80, 80, 81, 81, 87, 87, 91, 91, 93, 93, 99, 99, 100, 100, 109, 109, 110, 110, 151, 151, 158, 158, 164, 164, 166, 166, 169, 169, 181, 181, 182, 182, 193, 193, 200, 200, 202, 202, 209, 209, 218, 218, 223, 223, 225, 225, 229, 229, 238, 238, 249, 249, 261, 261, 293, 293, 304, 304, 305, 305, 314, 314, 318, 318, 328, 328, 330, 330, 335, 335, 340, 340, 343, 343, 361, 361, 362, 362, 375, 375, 388, 388, 390, 390, 394, 394, 395, 395, 424, 424, 434, 434, 453, 453, 484, 484, 507, 507, 507, 507, 536, 536], "q = (0, 0, 1/2)": [45, 45, 48, 48, 50, 50, 52, 52, 56, 56, 58, 58, 67, 67, 70, 70, 74, 74, 75, 75, 81, 81, 82, 82, 99, 99, 101, 101, 103, 103, 105, 105, 118, 118, 120, 120, 142, 142, 142, 142, 151, 151, 155, 155, 164, 164, 164, 164, 170, 170, 172, 172, 187, 187, 189, 189, 203, 203, 203, 203, 219, 219, 221, 221, 238, 238, 239, 239, 256, 256, 258, 258, 312, 312, 312, 312, 316, 316, 319, 319, 325, 325, 329, 329, 331, 331, 337, 337, 350, 350, 351, 351, 356, 356, 359, 359, 379, 379, 383, 383, 391, 391, 400, 400, 407, 407, 409, 409, 440, 440, 453, 453, 486, 486, 499, 499, 514, 514, 518, 518], "q = (1/2, 0, 1/2)": [47, 47, 47, 47, 51, 51, 51, 51, 56, 56, 56, 56, 71, 71, 71, 71, 73, 73, 73, 73, 82, 82, 82, 82, 99, 99, 99, 99, 105, 105, 105, 105, 119, 119, 119, 119, 142, 142, 142, 142, 153, 153, 153, 153, 164, 164, 164, 164, 171, 171, 171, 171, 188, 188, 188, 188, 203, 203, 203, 203, 220, 220, 220, 220, 239, 239, 239, 239, 257, 257, 257, 257, 312, 312, 312, 312, 317, 317, 317, 317, 326, 326, 326, 326, 335, 335, 335, 335, 351, 351, 351, 351, 358, 358, 358, 358, 380, 380, 380, 380, 397, 397, 397, 397, 407, 407, 407, 407, 446, 446, 446, 446, 493, 493, 493, 493, 516, 516, 516, 516], "q = (1/2, 1/2, 1/2)": [50, 50, 50, 50, 55, 55, 55, 55, 57, 57, 57, 57, 69, 69, 69, 69, 78, 78, 78, 78, 85, 85, 85, 85, 94, 94, 94, 94, 104, 104, 104, 104, 122, 122, 122, 122, 141, 141, 141, 141, 164, 164, 164, 164, 174, 174, 174, 174, 186, 186, 186, 186, 193, 193, 193, 193, 207, 207, 207, 207, 219, 219, 219, 219, 243, 243, 243, 243, 253, 253, 253, 253, 288, 288, 288, 288, 300, 300, 300, 300, 327, 327, 327, 327, 333, 333, 333, 333, 354, 354, 354, 354, 358, 358, 358, 358, 378, 378, 378, 378, 406, 406, 406, 406, 422, 422, 422, 422, 444, 444, 444, 444, 493, 493, 493, 493, 515, 515, 515, 515], "q = (0, 1/2, 1/2)": [51, 51, 51, 51, 54, 54, 54, 54, 57, 57, 57, 57, 69, 69, 69, 69, 78, 78, 78, 78, 86, 86, 86, 86, 94, 94, 94, 94, 104, 104, 104, 104, 122, 122, 122, 122, 140, 140, 140, 140, 164, 164, 164, 164, 174, 174, 174, 174, 186, 186, 186, 186, 194, 194, 194, 194, 207, 207, 207, 207, 219, 219, 219, 219, 243, 243, 243, 243, 253, 253, 253, 253, 288, 288, 288, 288, 300, 300, 300, 300, 327, 327, 327, 327, 333, 333, 333, 333, 354, 354, 354, 354, 358, 358, 358, 358, 378, 378, 378, 378, 406, 406, 406, 406, 422, 422, 422, 422, 444, 444, 444, 444, 493, 493, 493, 493, 515, 515, 515, 515]}, "dispersion_cm-1": {"(ζ, 0, 0)": {"ζ = 0": [0, 0, 0, 14, 17, 37, 40, 40, 41, 42, 66, 67, 67, 68, 69, 71, 72, "…", 493, 521, 524, 533, 536], "ζ = 1/4*": [5, 6, 13, 14, 15, 37, 38, 40, 40, 42, 66, 66, 68, 69, 69, 72, "…", 493, 522, 523, 533, 535], "ζ = 1/2": [10, 10, 11, 11, 27, 27, 39, 39, 41, 41, 66, 66, 69, 69, 71, 71, 72, 72, 78, 78, 86, 86, 87, 87, 89, 89, 93, 93, 112, 112, "…", 423, 423, 492, 492, 493, 493, 522, 522, 534, 534]}, "(0, ζ, 0)": {"ζ = 0": [0, 0, 0, 14, 17, 37, 40, 40, 41, 42, 66, 67, 67, 68, 68, 71, 72, "…", 493, 521, 528, 533, 536], "ζ = 1/4*": [17, 26, 30, 39, 40, 41, 45, 46, 47, 50, 66, 67, 68, 72, 73, 73, "…", 500, 512, 519, 536, 536], "ζ = 1/2": [36, 36, 42, 42, 47, 47, 47, 47, 61, 61, 68, 68, 70, 70, 75, 75, 75, 75, 81, 81, 83, 83, 87, 87, 90, 90, 92, 92, 99, 99, "…", 453, 453, 484, 484, 507, 507, 507, 507, 536, 536]}, "(0, 0, ζ)": {"ζ = 0": [0, 0, 0, 14, 17, 37, 40, 40, 41, 42, 66, 67, 67, 68, 70, 71, 72, "…", 493, 493, 529, 533, 536], "ζ = 1/4*": [18, 29, 33, 41, 43, 45, 45, 46, 56, 58, 64, 65, 65, 68, 69, "…", 501, 504, 512, 528, 530], "ζ = 1/2": [45, 45, 48, 48, 50, 50, 52, 52, 56, 56, 58, 58, 67, 67, 70, 70, 74, 74, 75, 75, 81, 81, 82, 82, 99, 99, 101, 101, 103, 103, "…", 453, 453, 486, 486, 499, 499, 514, 514, 518, 518]}}, "density_of_states": {"bin_width_cm-1": 40, "percent_of_modes": [2, 14, 13, 6, 11, 10, 5, 7, 11, 8, 6, 2, 5, 1]}, "mean_frequency_cm-1": 236, "mean_frequency_by_element_cm-1": {"Na": 192, "Pb": 94, "O": 352}, "debye_temperature_of_the_mean_frequency_K": 453, "widest_gap_cm-1": 24, "branch_groups": [{"branches": 36, "range_cm-1": [0, 125], "kinetic_energy_percent": {"Pb": 59, "Na": 34}}, {"branches": 36, "range_cm-1": [133, 261], "kinetic_energy_percent": {"Na": 81, "O": 15}}, {"branches": 40, "range_cm-1": [285, 474], "kinetic_energy_percent": {"O": 81, "Na": 16}}, {"branches": 8, "range_cm-1": [481, 536], "kinetic_energy_percent": {"O": 94}}], "zero_point_energy_meV_per_atom": 43.9, "vibrational_free_energy_meV_per_atom": {"50 K": 43, "100 K": 40, "200 K": 24, "298 K": -2, "600 K": -121, "1000 K": -336}, "vibrational_entropy_J_per_K_mol_atoms": {"50 K": 3.7, "100 K": 9.9, "200 K": 20.8, "298 K": 29.0, "600 K": 45.2, "1000 K": 57.7}, "isochoric_heat_capacity_J_per_K_mol_atoms": {"50 K": 6.1, "100 K": 12.1, "200 K": 19.1, "298 K": 21.8, "600 K": 24.1, "1000 K": 24.6}, "isochoric_specific_heat_at_298_K_J_per_g_K": 0.383, "mean_on_site_force_constant_N_per_m": {"Na": 59, "Pb": 208, "O": 128}, "rms_displacement_along_one_axis_at_298_K_Å": null, "rms_displacement_along_one_axis_at_0_K_Å": null, "rms_displacement_by_axis_at_298_K_Å": null}, "structure": {"cell": {"a": 16.845, "b": 6.886, "c": 5.947}, "sites": [["Na", "4c", 0, 0.1217, 0.25], ["Na", "4c", 0, 0.6275, 0.25], ["Na", "8d", 0.1351, 0.3724, 0.083], ["Pb", "8d", 0.1622, 0.1359, 0.5673], ["O", "8d", 0.0857, 0.3535, 0.4358], ["O", "8d", 0.0965, 0.1021, 0.8898]], "relaxed_in": "r²SCAN", "starting_structure": "a calculated one from the Materials Project"}, "ground_state": {"method": "r²SCAN", "program": "dft", "energy_above_hull_meV_per_atom": 0, "magnetic_order": "none"}, "notes_on_the_results": {"notes": ["The mode of 10 cm⁻¹ at q = (1/2, 0, 0) is within the calculation's noise of zero, and so might be imaginary.", "The optical frequencies at Γ are without the shift of the longitudinal modes, which takes none above the highest.", "The zone's boundary is listed only where a wave doubles the cell. The softest mode there has 73% of its kinetic energy on Pb, 16% on Na and 11% on O, and moves the atoms mostly along c.", "A mode at Γ or on the zone's boundary is too soft, beside the calculation's noise, to be sure of its frequency or that it's real, so the displacements are unsettled and may be far off, and the sums at 50 to 200 K are less sure than the rest.", "The remaining notes are on the crystal's structure and ground state.", "Learned potentials relaxed some other structures of this formula and put them higher, and DFT didn't calculate them, so one may still be lower."]}, "run_times": {"this_property": ["r²SCAN single point, 140 runs: from 20 s (40 atoms, 32 k-points) to 2.0 min (80 atoms, 16 k-points) on 16 vCPUs, summing to 1.7 h.", "r²SCAN DFPT permittivity and Born charges with their ground state (40 atoms, 24 k-points, further k-points of its own for the field's response): 67 s on 16 vCPUs (AMD EPYC).", "phonopy, phonon spectrum and thermal properties from given force constants (40 atoms): 7 s on 4 vCPUs (AMD EPYC).", "phonopy, phonon density of states from given force constants (40 atoms): 3 s on 4 vCPUs (AMD EPYC).", "phonopy, phonon dispersion from given force constants (40 atoms): 2 s on 4 vCPUs (AMD EPYC).", "Together these used 27 vCPU-hours."]}}